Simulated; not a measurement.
{"material": "HfO2 with Ce on 12.5% of the cation sites, as a (001) film at +2% biaxial strain", "series": ["HfO2 with n Ce on cation sites, in a cell of 32 formula units, as a (001) film at +2% strain: the number n changes", "Fluorite oxides with 4 Ce on cation sites, in a cell of 32 formula units, as a (001) film at +2% strain: the host changes", "HfO2 with 4 X on cation sites, in a cell of 32 formula units, as a (001) film at +2% strain: the element X changes", "HfO2 with 4 Ce on cation sites, in a cell of 32 formula units, as a (001) film: the strain changes"], "method": "Plane-wave PAW DFT in our DFT code, with static nuclei, in a neutral periodic cell of 32 formula units, Hf28Ce4O64. Structures were searched with the learned potential PET-MAD, which also proposed the steps, and relaxed on r²SCAN+rVV10's forces at the k-point (¼, ¼, ¼). Values in r²SCAN, PBEsol and LDA are each relaxed again in that functional, on its own lattice, and HSE06's are single points on the r²SCAN+rVV10 structures. Energies, gaps and charges are taken on four k-points that include Γ, after a search for lower electronic states, which also tries spin in the main method, and in the others if the gap is narrow. A gap is between the last filled and the first empty level there, a defect's included. The smooth cutoff is centred at 570 eV, or 510 eV in HSE06. The film is a bulk cell with no surfaces, whose plane is held at this strain from the same composition's stress-free polar phase (positive is tensile). It can stretch and shear out of that plane. The polar phase's long axis is a, its polar and spacer layers alternate along b, and its polar axis is c. Space groups are those of the pure oxides. The starting state was tested for a plateau by relaxing its atoms further, towards 0.001 eV/Å, and then its cell if they moved, and any fall of over 0.5 meV per formula unit was kept. The reversed states and any minimum on a route weren't tested so. The cations are in one fixed quasi-random arrangement. Coordinations are Hoppe's effective ones, with their weighted bond lengths. The dopants' and vacancies' sites aren't searched again in the reversed state, so it can differ in energy. Uniform reversal is a climbing elastic band on which the rows of anions along c are held in step, as is the ions' net shift along a and b. The atoms are otherwise free. A barrier is its top over the starting state. That top wasn't tested for a second unstable direction, so a lower way may lie beside it. The polarisation is half the charge that a reversal moves along c, by Berry phases. Those phases, and the images' and the reversed state's energies, are at (¼, ¼, ¼). The steepest slope is the field along c at which the band's own path would run downhill throughout. Nothing is relaxed in a field, so it only estimates the intrinsic coercive field. Real films switch by nuclei and moving walls, at lower fields. The free path holds no atoms, and its barrier depends on the cell's size. It was searched with PET-MAD, on which its way between the saddles rests. The other methods have only the saddle that is highest in the main one.", "known_errors": ["The checks against measurements give mean differences, for r²SCAN+rVV10 unless another method is named. Our marks were set beforehand. A value's is in brackets, and changes between compositions or stresses have to be within 50% of their size, with 80% going the right way.", "The polarisation by the tetragonal route, against spontaneous ones inferred from Y-doped HfO2 films: 12% off on 3 values (mark 20%). This met our marks.", "That polarisation, against √3 times the remanent one of (111) HfO2 films with Ce, Y or Zr: 2.1 times as large on 5 values (mark 20%); the changes are 46% off; 2 of 2 go the right way. This missed our marks. A remanent value counts only the part of a film that is polar and switches.", "The steepest slope of a uniform reversal's energy against its polarisation, on the route where it's least, against the coercive fields along c of (111) HfO2 films with Ce, Y or Zr: 7.7 times as large on 5 values (mark 50%). This missed our marks. Films switch by nuclei and moving walls.", "Barriers have no measured values. Other dopants weren't checked, nor the effects of vacancies or strain.", "VASP's r²SCAN+rVV10 differs by 4% on 22 barriers (of 74 meV per formula unit on average).", "In undoped crystals, on 24 barriers (of 106 meV per formula unit on average), the differences from the RPA are 5% for r²SCAN+rVV10, 7% for r²SCAN, 5% for PBEsol, 9% for LDA and 12% for HSE06.", "The free path is searched twice, the second time harder, and the lower sound one is kept. ", "Our DFT code warns that the Berry phases' mesh is coarse, but 2×2×4 k-points changed 15 polarisations by 0.3% at most.", "Another quasi-random arrangement of the dopants changed 48 uniform barriers by 11% on average, and 37 meV per formula unit at most."], "doubts": ["Some of these results are doubtful; see the notes after them."], "starting_state": {"r²SCAN+rVV10": {"a_b_c_A": [5.378, 5.174, 5.043], "angles_deg": [89.7, 89.9, 90.0], "volume_per_cation_site_A3": 35.08, "by_element": {"Ce": {"coordination": 6.7, "bond_A": 2.283, "bader_charge_e": 2.42}, "Hf": {"coordination": 6.6, "bond_A": 2.146, "bader_charge_e": 2.73}, "O": {"coordination": 3.3, "bond_A": 2.158, "bader_charge_e": -1.35}}, "mean_anion_shifts_from_fluorite_A": {"tetragonal_along_a": 0.368, "polar_along_c": 0.249, "antipolar_along_c": 0.262}, "mean_stress_in_the_plane_GPa": 8.0}, "gap_eV": {"r²SCAN+rVV10": 2.19, "HSE06": 3.74}}, "uniform_reversal": {"by the tetragonal structure": {"motion": "The threefold oxygens go back through their fluorite sites, and the same layers end polar.", "barrier_meV_per_formula_unit": null, "polarisation_uC_per_cm2": {"r²SCAN+rVV10": 42.0, "r²SCAN": 38.8, "PBEsol": 42.2, "LDA": 45.6}, "reversed_state's_energy_meV_per_formula_unit": {"r²SCAN+rVV10": 2.8, "r²SCAN": 3.0, "PBEsol": 2.5, "LDA": 2.7}, "no_field": "The r²SCAN+rVV10 band left this route.", "r²SCAN+rVV10": {"band": "It began as a straight one by the undistorted tetragonal structure, since a band by way of the relaxed tetragonal minimum was higher.", "note": "A structure on the way lies below both polar states, so they're only metastable against it.", "anions'_mean_travel_against_the_cations_A": 0.5, "effective_charge_of_an_anion_over_that_travel_e": -1.84, "images": {"charge_switched_uC_per_cm2": [0.0, 5.5, 11.0, 15.7, 19.6, 26.4, 32.7, 37.6, 41.3, 40.7, 40.7, 41.0, 41.6, 42.3, 42.6, 43.0, 42.8, 44.1, 44.1, 42.4, 47.6, 54.4, 63.0, 68.3, 73.2, 78.8, 84.0], "energy_meV_per_formula_unit": [0.0, 8.6, 15.7, 8.6, -2.2, -4.6, -14.0, -27.6, -28.9, -12.7, 9.5, 29.3, 36.0, 35.0, 37.1, 41.1, 40.0, 31.9, -0.9, -24.5, -19.0, -3.5, -1.7, 9.7, 19.4, 12.7, 2.8], "largest_force_left_eV_per_A": 0.08}}, "top": {"r²SCAN+rVV10": {"a_b_c_A": [5.378, 5.174, 5.08], "angles_deg": [90.4, 85.2, 90.0], "volume_per_cation_site_A3": 35.21, "by_element": {"Ce": {"coordination": 7.1, "bond_A": 2.298, "bader_charge_e": 2.42}, "Hf": {"coordination": 6.0, "bond_A": 2.115, "bader_charge_e": 2.73}, "O": {"coordination": 3.1, "bond_A": 2.135, "bader_charge_e": -1.34}}, "mean_anion_shifts_from_fluorite_A": {"tetragonal_along_a": 0.341, "polar_along_c": -0.009, "antipolar_along_c": -0.067}, "mean_stress_in_the_plane_GPa": 4.0}, "gap_eV": {"r²SCAN+rVV10": 2.43, "HSE06": 3.92}}}, "with the layers changing roles": {"motion": "The spacer layers turn polar as the polar ones turn into spacers. Halfway is the Pbcn structure, or the tetragonal one where the antipolar shift vanishes.", "barrier_meV_per_formula_unit": {"r²SCAN+rVV10": 18.9, "r²SCAN": 11.4, "PBEsol": 16.4, "HSE06": 9.5}, "HSE06_along_the_band": {"about": "The r²SCAN+rVV10 top is image 9, where the start is 0. HSE06 was run on each inner image whose r²SCAN+rVV10 energy over the start is positive and exceeds 80% of HSE06's at that top, and its highest counts as its top. Its own path wasn't relaxed.", "energy_by_image_meV_per_formula_unit": {"2": 6.2, "3": 7.0, "9": 9.5, "10": 9.4, "11": 5.8}}, "polarisation_uC_per_cm2": {"r²SCAN+rVV10": 41.9, "r²SCAN": 38.6, "PBEsol": 42.1, "LDA": 45.6}, "steepest_slope_as_a_field_there_and_back_MV_per_cm": {"r²SCAN+rVV10": [15.2, 16.5], "r²SCAN": [15.9, 19.6], "PBEsol": [21.4, 21.8]}, "reversed_state's_energy_meV_per_formula_unit": {"r²SCAN+rVV10": 5.1, "r²SCAN": 5.0, "PBEsol": 4.4, "LDA": 4.9}, "no_field": "In LDA the band takes another way, or is too irregular for one.", "antipolar_shift_near_halfway_A": {"r²SCAN+rVV10": 0.27, "r²SCAN": 0.27, "PBEsol": 0.27, "LDA": 0.28}, "r²SCAN+rVV10": {"note": "A structure on the way lies below both polar states, so they're only metastable against it.", "anions'_mean_travel_against_the_cations_A": 0.499, "effective_charge_of_an_anion_over_that_travel_e": -1.84, "images": {"charge_switched_uC_per_cm2": [0.0, 3.7, 7.5, 10.7, 18.3, 29.3, 37.8, 49.4, 62.5, 73.2, 75.9, 79.8, 83.8], "energy_meV_per_formula_unit": [0.0, 4.4, 12.5, 15.7, 3.9, -7.7, -34.6, -13.9, 5.6, 18.9, 17.0, 10.0, 5.1], "largest_force_left_eV_per_A": 0.07}}, "top": {"r²SCAN+rVV10": {"a_b_c_A": [5.378, 5.174, 5.078], "angles_deg": [89.7, 87.7, 90.0], "volume_per_cation_site_A3": 35.3, "by_element": {"Ce": {"coordination": 6.7, "bond_A": 2.275, "bader_charge_e": 2.42}, "Hf": {"coordination": 6.3, "bond_A": 2.125, "bader_charge_e": 2.73}, "O": {"coordination": 3.2, "bond_A": 2.141, "bader_charge_e": -1.35}}, "mean_anion_shifts_from_fluorite_A": {"tetragonal_along_a": 0.388, "polar_along_c": -0.19, "antipolar_along_c": 0.256}, "mean_stress_in_the_plane_GPa": 4.7}, "gap_eV": {"r²SCAN+rVV10": 2.31, "HSE06": 3.9}}}, "across the cation planes": {"motion": "The threefold oxygens go on through a plane of cations, by the Pbcm structure. That moves charge the opposite way to the other two routes.", "barrier_meV_per_formula_unit": {"r²SCAN+rVV10": 166.5, "r²SCAN": 186.6, "PBEsol": 167.8, "LDA": 156.8, "HSE06": 204.8}, "polarisation_uC_per_cm2": {"r²SCAN+rVV10": 73.5, "r²SCAN": 76.0, "PBEsol": 73.4, "LDA": 72.0}, "steepest_slope_as_a_field_there_and_back_MV_per_cm": {"r²SCAN+rVV10": [15.4, 15.3], "r²SCAN": [16.5, 16.5], "PBEsol": [15.8, 15.7], "LDA": [15.5, 15.5]}, "reversed_state's_energy_meV_per_formula_unit": {"r²SCAN+rVV10": -0.3, "r²SCAN": -0.2, "PBEsol": -0.3, "LDA": -0.3}, "r²SCAN+rVV10": {"anions'_mean_travel_against_the_cations_A": 0.764, "effective_charge_of_an_anion_over_that_travel_e": -2.11, "images": {"charge_switched_uC_per_cm2": [0.0, 8.4, 19.5, 33.8, 52.2, 73.3, 95.0, 113.4, 127.6, 138.5, 146.9], "energy_meV_per_formula_unit": [0.0, 9.2, 40.2, 87.6, 141.0, 166.3, 139.9, 86.1, 39.3, 9.0, -0.3], "largest_force_left_eV_per_A": 0.04}}, "top": {"r²SCAN+rVV10": {"a_b_c_A": [5.378, 5.174, 4.87], "angles_deg": [89.7, 90.0, 90.0], "volume_per_cation_site_A3": 33.88, "by_element": {"Ce": {"coordination": 6.9, "bond_A": 2.3, "bader_charge_e": 2.4}, "Hf": {"coordination": 6.3, "bond_A": 2.144, "bader_charge_e": 2.72}, "O": {"coordination": 3.1, "bond_A": 2.148, "bader_charge_e": -1.34}}, "mean_anion_shifts_from_fluorite_A": {"tetragonal_along_a": 0.372, "polar_along_c": 0.608, "antipolar_along_c": 0.608}, "mean_stress_in_the_plane_GPa": 8.8}, "gap_eV": {"r²SCAN+rVV10": 1.92, "HSE06": 3.45}}}}, "easiest_uniform_route": {"r²SCAN+rVV10": "with the layers changing roles", "r²SCAN": "with the layers changing roles", "PBEsol": "with the layers changing roles", "HSE06": "with the layers changing roles"}, "lowest_free_path_found": {"search": "PET-MAD relaxed 14 paths, towards 3 reversed states. The one that was kept, by its r²SCAN+rVV10 top, began as the route with the layers changing roles, taken as a moving front. It has 2 high summits in PET-MAD, of which r²SCAN+rVV10 refined 1.", "barrier_meV_per_formula_unit": {"r²SCAN+rVV10": 17.2, "r²SCAN": 10.4, "PBEsol": 14.7, "LDA": 22.5, "HSE06": 8.6}, "PET-MAD": {"deepest_well_on_the_way_under_both_polar_states_meV_per_formula_unit": 62}, "r²SCAN+rVV10": {"barrier_eV_per_cell": 0.55, "barrier_over_the_lowest_uniform_one": 0.91, "rows_of_oxygen_at_the_top": {"under a fifth of the way": 0, "on their way": 2, "over four fifths of the way": 14}}, "top": {"r²SCAN+rVV10": {"a_b_c_A": [5.378, 5.174, 5.079], "angles_deg": [89.5, 87.8, 90.0], "volume_per_cation_site_A3": 35.31, "by_element": {"Ce": {"coordination": 6.7, "bond_A": 2.281, "bader_charge_e": 2.42}, "Hf": {"coordination": 6.3, "bond_A": 2.127, "bader_charge_e": 2.73}, "O": {"coordination": 3.2, "bond_A": 2.142, "bader_charge_e": -1.35}}, "mean_anion_shifts_from_fluorite_A": {"tetragonal_along_a": 0.38, "polar_along_c": -0.181, "antipolar_along_c": 0.245}, "mean_stress_in_the_plane_GPa": 5.2}, "gap_eV": {"r²SCAN+rVV10": 2.25, "HSE06": 3.82}}}, "changes": {"from": "HfO2 with Ce on 12.5% of the cation sites, as a (001) film at 0% biaxial strain", "the barrier to uniform reversal with the layers changing roles, in meV per formula unit": "Not compared, as the two cases' bands pass by different structures halfway.", "the barrier to uniform reversal across the cation planes, in meV per formula unit": {"r²SCAN+rVV10": 2.5, "r²SCAN": 9.4, "PBEsol": 1.7, "LDA": -7.0, "HSE06": 11.2, "methods_agree_on_the_sign": "no"}, "the barrier on the lowest free path found, in meV per formula unit": {"r²SCAN+rVV10": -25.9, "r²SCAN": -33.0, "PBEsol": -25.8, "LDA": -21.1, "HSE06": -36.6, "methods_agree_on_the_sign": "yes", "note": "The two paths lead to different reversed states, by different routes, which the methods can rank differently."}, "the polarisation that reverses by the tetragonal structure, in μC/cm²": {"r²SCAN+rVV10": -6.8, "r²SCAN": -7.9, "PBEsol": -6.5, "LDA": -5.0, "methods_agree_on_the_sign": "yes"}, "the polarisation that reverses across the cation planes, in μC/cm²": {"r²SCAN+rVV10": 2.1, "r²SCAN": 3.3, "PBEsol": 1.8, "LDA": 0.2, "methods_agree_on_the_sign": "too close to tell"}}, "r²SCAN+rVV10_structure_at_the_top_with_the_layers_changing_roles": {"cell_A": [[10.755, 0.0, 0.0], [0.0, 10.349, 0.0], [0.405, 0.059, 10.149]], "fractional_positions": {"Ce": "0.0065 0.9978 0.0314; 0.2357 0.4975 0.2768; 0.5103 0.4942 0.5316; 0.4897 0.7548 0.7831", "Hf": "0.0218 0.9907 0.5280; 0.9833 0.2619 0.2898; 0.9821 0.2489 0.7691; 0.0171 0.4882 0.0275; 0.0113 0.4931 0.5370; 0.9798 0.7451 0.2697; 0.9810 0.7543 0.7789; 0.2345 0.0062 0.2709; 0.2345 0.9929 0.7817; 0.2735 0.2601 0.0203; 0.2620 0.2560 0.5344; 0.2294 0.5073 0.7689; 0.2604 0.7626 0.0351; 0.2671 0.7702 0.5320; 0.5146 0.9909 0.0346; 0.5231 0.9933 0.5272; 0.4811 0.2502 0.2773; 0.4872 0.2420 0.7693; 0.5211 0.4811 0.0333; 0.4806 0.7514 0.2701; 0.7357 0.0093 0.2725; 0.7352 0.9946 0.7817; 0.7705 0.2632 0.0336; 0.7641 0.2622 0.5357; 0.7356 0.4958 0.2800; 0.7353 0.5017 0.7771; 0.7614 0.7556 0.0357; 0.7733 0.7681 0.5292", "O": "0.1801 0.1030 0.1051; 0.0650 0.0971 0.3537; 0.1755 0.0981 0.6120; 0.0761 0.1035 0.8520; 0.1059 0.3571 0.1557; 0.1290 0.3526 0.4156; 0.1064 0.3653 0.6632; 0.1642 0.3813 0.9138; 0.1612 0.6055 0.1055; 0.0606 0.6003 0.3669; 0.1707 0.6002 0.6010; 0.0605 0.5941 0.8517; 0.1136 0.8567 0.1652; 0.1644 0.8854 0.4148; 0.1112 0.8583 0.6576; 0.1377 0.8570 0.9050; 0.4238 0.1447 0.1162; 0.3170 0.1511 0.3632; 0.4286 0.1558 0.5997; 0.3198 0.1518 0.8535; 0.3683 0.3818 0.1493; 0.3860 0.3771 0.4046; 0.3511 0.3822 0.6644; 0.4185 0.3659 0.9104; 0.4177 0.6462 0.1076; 0.3192 0.6636 0.3634; 0.4068 0.6545 0.6159; 0.3091 0.6521 0.8670; 0.3590 0.8862 0.1640; 0.4159 0.8759 0.4152; 0.3615 0.9014 0.6557; 0.3799 0.8982 0.9167; 0.6752 0.0973 0.1036; 0.5692 0.0984 0.3556; 0.6751 0.1060 0.6181; 0.5684 0.0925 0.8614; 0.6136 0.3537 0.1606; 0.6448 0.3619 0.4078; 0.6170 0.3588 0.6656; 0.6642 0.3728 0.9155; 0.6726 0.5954 0.1103; 0.5707 0.5999 0.3496; 0.6714 0.6142 0.6200; 0.5667 0.5825 0.8626; 0.6066 0.8611 0.1590; 0.6656 0.8823 0.4111; 0.6204 0.8705 0.6536; 0.6416 0.8644 0.9127; 0.9162 0.1593 0.1268; 0.8165 0.1577 0.3653; 0.9271 0.1570 0.6018; 0.8237 0.1466 0.8646; 0.8612 0.3969 0.1578; 0.8873 0.3950 0.4111; 0.8597 0.3912 0.6609; 0.9101 0.3720 0.9118; 0.9203 0.6517 0.1044; 0.8138 0.6539 0.3604; 0.9205 0.6526 0.6158; 0.8146 0.6521 0.8646; 0.8511 0.8819 0.1651; 0.9158 0.8728 0.4117; 0.8649 0.8978 0.6553; 0.8818 0.8813 0.9032"}}, "notes_on_the_results": {"doubts": ["A force of 0.06 eV/Å is left in the top of the route by the tetragonal structure.", "In r²SCAN+rVV10 the band by the tetragonal structure falls into another phase, and has its top between two forms of that, so its top (41.1 meV per formula unit) isn't counted as this route's barrier, and nor are the other methods'.", "In r²SCAN+rVV10 the band with the layers changing roles passes through a structure 35 meV per formula unit below both polar states. The barrier that is given counts from the start, and the climb out of that structure is larger.", "In LDA the band with the layers changing roles settled on another way than in r²SCAN+rVV10, so its top (26.3 meV per formula unit) isn't counted as this route's barrier.", "In PET-MAD the free path passes through a structure 62 meV per formula unit below both polar states. The barrier that is given counts from the start, and the climb out of that structure is larger.", "On the free path HSE06 has only a point at the r²SCAN+rVV10 top, and is much lower there. Its own top may lie elsewhere on that path and be higher."]}, "run_times": ["tighter r²SCAN+rVV10 relaxations of the phases in our DFT code, 6 runs (96 atoms): 81 to 124 s each on 8 vCPUs (AMD EPYC 9755, Intel Xeon, Intel Xeon 6975P-C).", "one route's r²SCAN+rVV10 relaxations and elastic bands in our DFT code, with starts and steps from PET-MAD, 4 runs (96 atoms): 871 to 3,441 s each on 8 vCPUs (AMD EPYC 9755, Intel Xeon 6975P-C).", "a search for paths with PET-MAD, and its r²SCAN+rVV10 saddles in our DFT code, 2 runs (96 atoms): 1,271 to 1,507 s each on 16 vCPUs (AMD EPYC 9755, Intel Xeon 6975P-C).", "r²SCAN+rVV10 single points in our DFT code, with a search for lower electronic states and Bader charges (96 atoms): 4,358 s on 8 vCPUs (Intel Xeon).", "the phases, bands and saddle relaxed again in r²SCAN, in our DFT code, with steps from PET-MAD (96 atoms): 5,075 s on 8 vCPUs (Intel Xeon).", "tighter r²SCAN relaxations of the phases in our DFT code (96 atoms): 563 s on 8 vCPUs (AMD EPYC 9755).", "r²SCAN single points in our DFT code, with a search for lower electronic states (96 atoms): 1,471 s on 8 vCPUs (AMD EPYC 9755).", "the phases, bands and saddle relaxed again in PBEsol, in our DFT code, with steps from PET-MAD (96 atoms): 3,743 s on 8 vCPUs (Intel Xeon).", "tighter PBEsol relaxations of the phases in our DFT code (96 atoms): 357 s on 8 vCPUs (AMD EPYC 9755).", "PBEsol single points in our DFT code, with a search for lower electronic states (96 atoms): 944 s on 8 vCPUs (AMD EPYC 9755).", "the phases, bands and saddle relaxed again in LDA, in our DFT code, with steps from PET-MAD (96 atoms): 2,995 s on 8 vCPUs (Intel Xeon).", "tighter LDA relaxations of the phases in our DFT code (96 atoms): 373 s on 8 vCPUs (AMD EPYC 9755).", "LDA single points in our DFT code, with a search for lower electronic states (96 atoms): 1,115 s on 8 vCPUs (AMD EPYC 9755).", "HSE06 single points in our DFT code, with a search for lower electronic states, 2 runs (96 atoms): 69 to 116 s each on one H100.", "r²SCAN+rVV10 single points in our DFT code, with a search for lower electronic states and Berry phases (96 atoms): 4,445 s on 8 vCPUs (Intel Xeon).", "r²SCAN single points in our DFT code, with a search for lower electronic states and Berry phases (96 atoms): 6,526 s on 8 vCPUs (AMD EPYC 9755).", "PBEsol single points in our DFT code, with a search for lower electronic states and Berry phases (96 atoms): 4,523 s on 8 vCPUs (AMD EPYC 9755).", "LDA single points in our DFT code, with a search for lower electronic states and Berry phases (96 atoms): 4,104 s on 8 vCPUs (AMD EPYC 9755)."]}